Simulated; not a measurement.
{"formula": "CaY2Ni4Ga2", "space_group": "C2/m", "property": "Bader charges", "method": {"name": "r²SCAN, with Bader's analysis of the density", "program": "our DFT code", "known_error": "In our tests on over 100 crystals, our DFT code's and VASP's mean charges of an element differed by 0.01 e in the median, and by about 0.3 e at most, in perchlorates, where our DFT code's match a calculation with all the electrons."}, "notes": ["Sites are numbered by element in the order of the structure's list, and are given only where an element's atoms differ by 0.05 e or more.", "A Bader charge is not an oxidation state: in a salt it's usually smaller, and in an alloy it also counts how the atoms share the space.", "Our own script averages the atoms' charges, and gives any maximum of the density on a bond between two like atoms of a non-metal or metalloid to those atoms.", "Electrons between the atoms, as in an electride, count as an atom's unless the density has a maximum there."], "structure": {"cell": {"a": 10.045, "b": 4.072, "c": 7.997, "beta": 99}, "sites": [["Ca", "2a", 0, 0, 0], ["Y", "4i", 0.3783, 0, 0.6207], ["Ni", "4i", 0.0886, 0, 0.6287], ["Ni", "4i", 0.2582, 0, 0.9133], ["Ga", "4i", 0.3183, 0, 0.2214]], "relaxed_in": "r²SCAN", "starting_structure": "a calculated one from the Open Quantum Materials Database"}, "values": {"mean_charges_e": {"Ca": 1.36, "Y": 1.55, "Ni": -0.9, "Ga": -0.43}, "charges_of_unlike_sites_e": {"Ni1": -1.07, "Ni2": -0.73}, "mean_basin_volumes_Å3": {"Ca": 14.3, "Y": 16.5, "Ni": 18.7, "Ga": 19.8}}, "ground_state": {"method": "r²SCAN", "program": "our DFT code", "energy_above_hull_meV_per_atom": 14, "magnetic_order": "none"}, "run_times": {"this_property": ["Our DFT code, r²SCAN single point with Bader charges (9 atoms, 576 k-points): 22 s on 16 vCPUs (AMD EPYC)."]}}